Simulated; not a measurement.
{"fragment": "SiH3SiH2", "formula": "Si2H5", "face": "TaSi₂(10-12)", "about": "Part of a network of reactions for the thermal atomic layer deposition of TaSi2 on itself. The slab was cut from the crystal at rev-vdW-DF2's lattice (a = 4.800, c = 6.586 Å), and is 7.6 Å thick, with its lowest 52% of atoms held and Si outermost. In rev-vdW-DF2 it had the lowest surface energy of 24 endings of 6 low-index faces that aren't polar, each in its smallest cell, at chemical potentials midway between those of the film's equilibria with its two neighbouring solids. In rev-vdW-DF2's tests of this slab with Cl, CO and an adatom, a finer k-mesh than the energies' moved an energy of adsorption by up to 0.009 eV (0.6%), a wider cell (where the site was the same) by 0.01 eV (0.7%), and more held layers by 0.06 eV (3.8%), where the percentages are of those energies' mean size.", "method": "Plane-wave PAW DFT. rev-vdW-DF2 made the structures and vibrations, from starts that learned potentials proposed, and r²SCAN+rVV10, optB88-vdW and RPBE are single points on those structures. optB88-vdW is close kin to rev-vdW-DF2, so their agreement shows little, and RPBE has no dispersion, so it binds large fragments too weakly. A star marks what is adsorbed. Each fragment is alone in its cell on a clean face, where a film that grows is crowded and rough. Energies are electronic, with no zero-point energy unless they say so. The slab is Ta27Si60, with its lowest 45 atoms held, in a cell of 1.53 nm² by 25 Å, with a dipole correction. Its k-mesh is 2×2 shifted for structures and 3×3 shifted for energies, which are extrapolated from a Gaussian smearing of 0.2 eV. Each energy had a search for lower electronic states. rev-vdW-DF2's also tested for a magnet, and the other methods have spin only where it found one. Free molecules and solids were relaxed in rev-vdW-DF2 too, in cells and meshes of their own, and each method has one cutoff for them and the slab. Atoms count as bonded within 1.22 times the sum of their covalent radii plus 0.1 Å, and hollows of different stacking aren't told apart. Wavenumbers are with the slab held still, so by the reduced mass the stretch of a bond to one of its atoms is too low, by up to about half where that atom is much the lighter.", "search": "The learned potential PET-MAD relaxed 40 starts, which were made by docking it at random sites. It then tried 16 changes to the lowest. Another learned potential relaxed 96 more starts. DFT relaxed 6 of the proposed structures. Its state came from none of those searches' starts, but from a second search or a saddle's descent.", "known_errors": ["Against 9 binding energies of H, O and small molecules on Ru, Rh and Ir, derived from measurements, the mean absolute error was 0.33 eV (29% of the mean size) in rev-vdW-DF2, 0.49 (43%) in r²SCAN+rVV10, 0.33 (29%) in optB88-vdW and 0.29 (25%) in RPBE. In rev-vdW-DF2, all of them were too strong. RPBE's error is mostly that of NH₃ and two alkanes, which it binds too weakly or not at all. In rev-vdW-DF2, 7 differences between them of over 0.2 eV (0.61 on average) were 25% off, and 100% had the right sign. So rev-vdW-DF2 missed our pass mark (0.2 eV and 25%, with differences under 50% off and 85% right in sign). Trends between faces are barely tested. No measured case had a halogen, a precursor or a large ligand, or was on Mo or a compound.", "A random 75 early fragments were searched again, about three times as hard and from another seed. In rev-vdW-DF2 that found a state over 0.1 eV lower (3% of a mean formation energy) in 6 of them, by at most 0.8 eV. The larger ones among them had had about 50 to 65 starts on PET-MAD, where later ones have 112."], "first_starts_that_became_something_else_on_PET-MAD": {"SiH3SiH* + H*": 1}, "formation_energy_eV": {"reaction": "2 SiH4(g) → SiH3SiH2* + 1.5 H2(g)", "rev-vdW-DF2": -1.4, "r²SCAN+rVV10": -1.56, "optB88-vdW": -1.0, "RPBE": -0.46, "range": "1.10 eV, 100% of their mean size (0.56 eV without RPBE)", "signs": "agree"}, "in_rev-vdW-DF2": {"bonded": "Si to 2 Si and 1 Ta; H to 1 Ta (×3); Si to 2 Si and 2 Ta", "bonds_to_the_slab_Å": {"Si1–Si(s)": [2.3, 2.44], "Si1–Ta(s)": [2.61], "H2–Ta(s)": [1.89], "Si4–Ta(s)": [2.62, 2.66], "Si4–Si(s)": [2.76, 2.8], "H5–Ta(s)": [1.88], "H7–Ta(s)": [1.88]}, "own_bonds_Å": {"Si1–H2": 1.81, "Si1–H3": 1.49, "Si1–Si4": 2.53, "Si4–H5": 1.76, "Si4–H6": 1.5, "Si4–H7": 1.77}, "bader_charge_e": -0.82, "bader_charges_e": {"Si1": 0.72, "H2": -0.47, "H3": -0.6, "Si4": 1.14, "H5": -0.51, "H6": -0.6, "H7": -0.5}, "work_function_eV": {"clean": 4.94, "with_it": 4.66}, "d_band_centre_of_the_bonded_atoms_when_clean_eV": 0.61, "largest_move_of_a_slab_atom_Å": 0.2, "wavenumbers_cm-1": "138 187 233 264 292 334 415 452 469 510 572 614 630 727 904 946 1493 1507 1523 2084 2152", "poses_and_their_eV_above_it_on_the_structures_mesh": [["Si to 2 Si and 1 Ta; H to 1 Ta (×3); Si to 2 Si and 2 Ta", 0.0], ["Si to 1 Si and 1 Ta; Si to 1 Si and 2 Ta; H to 1 Ta", 0.11], ["Si to 2 Si and 2 Ta; H to 1 Ta (×2)", 0.26], ["Si to 2 Si and 1 Ta; H to 1 Ta (×2); Si to 1 Si and 1 Ta", 0.3], ["Si to 1 Si; Si to 1 Si and 2 Ta; H to 1 Ta (×2)", 0.53], ["Si to 1 Si and 1 Ta; H to 1 Ta (×2); Si to 1 Ta", 0.61]], "structure_Å": "Si1 0.00 0.00 1.16; H2 -1.29 -1.14 0.62; H3 -0.48 -0.04 2.57; Si4 2.30 1.04 1.01; H5 2.31 2.79 0.77; H6 2.45 1.31 2.48; H7 3.84 0.18 1.15; Ta(s) -0.75 -0.90 -1.18; Si(s) 0.00 1.72 -0.36; Si(s) 1.58 -1.48 0.04; Ta(s) 2.51 2.65 -1.10; Ta(s) 3.87 -0.18 -0.69"}, "run_times": ["a search for a fragment's poses with the learned potential PET-MAD (94 atoms): 172 s on 16 vCPUs (AMD EPYC).", "relaxations with a learned potential, and not DFT (94 atoms): 11 s on one shared H100.", "rev-vdW-DF2 relaxation of a slab, 7 runs (87 to 94 atoms): 36 to 337 s each on 16 vCPUs (AMD EPYC).", "rev-vdW-DF2 single point on a slab, with a search for lower electronic states, 3 runs (87 to 94 atoms): 24 to 328 s each on 16 vCPUs (AMD EPYC).", "r²SCAN+rVV10 single point on a slab, with a search for lower electronic states, 2 runs (87 to 94 atoms): 135 to 173 s each on 16 vCPUs (AMD EPYC).", "optB88-vdW single point on a slab, with a search for lower electronic states, 2 runs (87 to 94 atoms): 43 to 78 s each on 16 vCPUs (AMD EPYC).", "RPBE single point on a slab, with a search for lower electronic states, 2 runs (87 to 94 atoms): 48 to 51 s each on 16 vCPUs (AMD EPYC).", "rev-vdW-DF2 force constants of an adsorbate by finite differences in the DFT code, 2 runs (94 atoms): 443 to 523 s each on 16 vCPUs (AMD EPYC)."]}